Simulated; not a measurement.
{"formula": "YCu5", "space_group": "F-43m", "property": "Bader charges", "method": {"name": "r²SCAN, with Bader's analysis of the density", "program": "our DFT code", "known_error": "In our tests on over 100 crystals, our DFT code's and VASP's mean charges of an element differed by 0.01 e in the median, and by about 0.3 e at most, in perchlorates, where our DFT code's match a calculation with all the electrons."}, "notes": ["Sites are numbered by element in the order of the structure's list, and are given only where an element's atoms differ by 0.05 e or more.", "A Bader charge is not an oxidation state: in a salt it's usually smaller, and in an alloy it also counts how the atoms share the space.", "Our own script averages the atoms' charges, and gives any maximum of the density on a bond between two like atoms of a non-metal or metalloid to those atoms.", "Electrons between the atoms, as in an electride, count as an atom's unless the density has a maximum there."], "caution": "The crystal's structure or ground state is in some doubt; see the notes after the results.", "values": {"mean_charges_e": {"Y": 1.65, "Cu": -0.33}, "charges_of_unlike_sites_e": {"Cu1": -0.27, "Cu2": -0.35}, "mean_basin_volumes_Å3": {"Y": 14.0, "Cu": 14.2}}, "structure": {"cell": {"a": 6.978}, "sites": [["Y", "4a", 0, 0, 0], ["Cu", "4c", 0.25, 0.25, 0.25], ["Cu", "16e", 0.6236, 0.6236, 0.6236]], "relaxed_in": "r²SCAN", "starting_structure": "a calculated one from the Alexandria database"}, "ground_state": {"method": "r²SCAN", "program": "our DFT code", "energy_above_hull_meV_per_atom": 26, "magnetic_order": "none"}, "notes_on_the_results": {"notes": ["The remaining notes are on the crystal's structure and ground state.", "The crystal lies 26 meV per atom above another structure of this formula, a measured one (COD 2106139) in space group P6/mmm."]}, "run_times": {"this_property": ["Our DFT code, r²SCAN single point with Bader charges (6 atoms, 1,024 k-points): 13 s on 4 vCPUs (AMD EPYC)."]}}